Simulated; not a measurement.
{"material": "amorphous SiO₂/largely crystalline HfO₂ with an oxide layer of 75% Tb and 25% P", "family": "dipole layers between amorphous silica and largely crystalline hafnia", "design": {"dopant": "Tb", "codopant": "P", "share": 25}, "added_cations_1e14_per_cm2": {"P": 1.81, "Tb": 5.44}, "method": "Learned potentials made this structure. NEP89 quenched the two films, and PET-MAD relaxed them, and then, with every mass set to 25 u, melted the middle of the stack at 5000 K, held it at 3200 K for 4.5 ps, cooled it to 1400 K in 9 ps and then to 100 K, and relaxed it. r²SCAN in our DFT code at 500 eV (PAW, Γ point, dipole correction) then relaxed it for up to 12 steps, towards 0.12 eV/Å. Atoms tagged 0 stayed where the potentials put them, and those tagged 2 moved as one body. The undoped stacks' and crystalline oxides' values were calculated beforehand in our DFT code, with the same PAW files. A threshold shift is the vacuum step of a blank, which is the same stack with a layer of HfO₂, less this stack's. The learned potential is poor for open 4f shells, so it melted Y in place of Tb, and only the DFT relaxation tells the two apart. There Tb is trivalent, with its 4f electrons held in the core, so their levels are left out of the gap. In trials with P alone, no chain of bonds joined the silica to the hafnia in 3 of 16 cells. The shift of such a cell is that of two separate faces with the oxide between them, and not of a bonded gate stack.", "check_against_measurements": "This method missed its check: for six elements, differences between mean shifts were 0.32 V off, where 0.25 was allowed and predicting no change gives 0.44. That supports a large change's direction, and not its size. The other quantities are unchecked. No measured shift was compared for P. No measured shift was compared for Tb.", "limits": "There is no silicon channel, gate metal or fixed charge, and the layer was put at the interface by hand. The potentials have no explicit long-range electrostatics. PET-MAD's energies favour large dipoles more than r²SCAN's do, so it probably exaggerates differences between layers. The slab's free faces can set its gap. The melt's height is fixed by an assumed volume for each oxide, which the added thickness mostly repeats.", "note": "This is one small glass. Its step scatters from glass to glass by 0.6 to 1.2 V, depending on the layer, so only the mean of many is a prediction. A state's shares are as our DFT code divides it among the atoms, and another division would give other shares.", "caution": "Some of these results are doubtful; see the notes after them.", "zero_of_the_shifts": "The blank only adds HfO₂ to HfO₂, which should shift nothing, yet its vacuum step lies 0.26 ± 0.05 V from that of the stack with no layer, for an unknown cause. So the zero of these shifts is unsure by about that much, and those from the blank were mostly more negative than the measured ones.", "threshold_shift_of_all_cells_V": {"mean": -0.314, "standard_error": 0.079, "cells": 126, "mean_from_the_stack_with_no_layer": -0.048}, "r2SCAN": {"vacuum_step_hafnia_less_silica_eV": -0.741, "slab_gap_eV": 4.21, "highest_filled_state_shares": {"O": 0.95, "Si": 0.01, "Hf": 0.02, "Tb": 0.01, "P": 0.0}, "lowest_empty_state_shares": {"O": 0.57, "Si": 0.39, "Hf": 0.0, "Tb": 0.04, "P": 0.0}, "threshold_shift_V": -0.549, "largest_force_left_eV_per_angstrom": 0.098, "dopants": {"P": {"effective_coordination_number": 3.94, "oxygen_bond_angstrom": 1.537, "share_of_its_oxygens_on_Si": 0.12, "share_of_its_oxygens_on_Hf": 0.12}, "Tb": {"effective_coordination_number": 5.18, "oxygen_bond_angstrom": 2.253, "share_of_its_oxygens_on_Si": 0.38, "share_of_its_oxygens_on_Hf": 0.45}}, "Si_O_Si_bridges": 41, "oxygens_on_one_Si": 13, "O_O_bonds": 0}, "structure_from_the_learned_potentials": {"cell_angstrom": [10.5, 10.5, 30.0], "elements": "O O O Si O Si Si Si Si O O O Si O O Si O O Si O Si O O Si O Si O Si O Si O O O O O Si O O Si O Si O O O O O O Si O O O O O O O Si O Si Si Si Si O Si O O O O O Si O O O O Hf O Hf Hf O O O O O O O O O Hf Hf O O O Hf O Hf O O O O Hf O Hf O O O Hf O Hf Hf O O O O Hf Hf Hf O Hf Hf O Hf O O O Hf Hf Hf O O O Hf O Hf O O O O O O O O Hf O O O Tb O Tb O Tb O O P O O O O O O O Tb O Tb O O P Tb", "tags": "1010011110010111110000110000100011111101010100100001000111101011010101002212212212222111212111222221221121112122122111121111221212211121211112221111111111111111111111", "positions_angstrom": [[3.255, 5.611, 10.056], [8.64, 5.703, 7.74], [2.211, 9.799, 9.41], [5.654, 4.928, 6.93], [6.681, 10.021, 9.039], [5.359, 0.342, 8.779], [3.865, 6.752, 11.078], [0.387, 3.072, 17.518], [2.511, 4.209, 9.838], [6.353, 4.644, 8.376], [8.553, 8.902, 7.622], [10.005, 1.098, 11.959], [1.719, 0.686, 8.721], [7.414, 0.475, 12.046], [10.171, 6.629, 11.051], [8.845, 0.004, 11.538], [4.749, 0.956, 10.128], [9.428, 9.039, 12.021], [2.967, 1.622, 6.152], [2.766, 3.223, 5.841], [8.082, 9.222, 9.119], [2.188, 3.916, 8.21], [8.073, 7.882, 10.043], [1.016, 1.0, 11.466], [8.873, 7.211, 5.593], [7.969, 4.474, 8.587], [9.904, 9.843, 5.581], [2.728, 4.519, 6.794], [0.992, 4.287, 10.521], [0.227, 0.651, 6.122], [0.451, 7.987, 6.962], [4.494, 1.259, 5.658], [5.091, 1.828, 12.51], [8.998, 10.324, 9.917], [8.866, 4.713, 9.963], [3.424, 8.766, 8.957], [1.204, 1.564, 9.991], [8.678, 8.553, 16.976], [8.563, 2.838, 6.199], [6.101, 3.34, 10.724], [8.208, 5.837, 6.169], [5.193, 9.708, 12.882], [2.876, 1.287, 7.746], [2.105, 0.369, 12.329], [8.455, 3.114, 7.812], [5.592, 3.574, 6.065], [0.69, 1.705, 16.784], [9.53, 8.482, 6.408], [0.432, 0.506, 7.737], [6.58, 5.996, 6.122], [1.726, 0.815, 5.459], [5.174, 6.126, 11.772], [4.114, 5.325, 7.056], [0.811, 6.047, 8.748], [7.326, 1.817, 5.783], [8.951, 7.621, 11.398], [8.039, 8.973, 14.322], [4.86, 2.357, 10.977], [8.211, 7.405, 14.14], [1.43, 6.865, 7.496], [6.035, 0.556, 13.026], [1.761, 5.754, 6.345], [10.454, 5.429, 10.002], [3.4, 3.085, 10.633], [8.563, 4.352, 5.513], [4.272, 8.058, 10.118], [5.712, 1.647, 7.897], [4.405, 9.716, 8.089], [5.797, 2.002, 6.326], [7.975, 6.92, 12.515], [2.737, 7.598, 8.127], [9.898, 2.016, 5.818], [8.217, 3.064, 22.727], [9.691, 10.063, 24.112], [4.005, 10.137, 19.0], [9.692, 3.063, 24.112], [1.853, 8.313, 23.009], [6.838, 8.283, 20.836], [0.486, 4.811, 24.479], [2.966, 6.563, 22.724], [4.293, 4.84, 20.686], [5.687, 6.565, 22.53], [8.545, 1.314, 24.54], [3.294, 4.813, 24.538], [8.215, 6.566, 22.728], [9.512, 1.392, 20.543], [5.482, 3.053, 20.395], [2.848, 8.335, 19.259], [0.486, 8.314, 24.482], [9.574, 6.735, 14.546], [5.686, 10.063, 22.531], [5.507, 10.061, 20.422], [3.94, 3.061, 18.897], [0.124, 6.543, 20.38], [0.44, 3.062, 22.524], [5.735, 1.313, 24.487], [2.969, 3.063, 22.723], [8.546, 8.315, 24.541], [4.44, 3.062, 24.114], [4.31, 1.353, 20.748], [7.104, 1.314, 23.016], [3.293, 1.314, 24.537], [4.08, 6.463, 18.747], [1.562, 8.382, 20.872], [7.105, 4.814, 23.014], [9.501, 2.99, 18.469], [5.524, 6.578, 20.378], [0.185, 10.062, 20.443], [0.437, 10.062, 22.525], [6.785, 4.854, 20.775], [0.438, 6.564, 22.525], [8.547, 4.816, 24.539], [8.149, 8.333, 18.965], [7.102, 8.314, 23.017], [1.856, 4.811, 23.009], [1.586, 1.31, 20.852], [2.88, 4.835, 19.304], [2.92, 1.297, 19.311], [8.156, 4.998, 16.459], [4.437, 10.063, 24.115], [9.358, 6.581, 18.694], [6.821, 1.285, 20.85], [8.34, 0.835, 16.952], [7.252, 10.009, 15.85], [1.854, 1.314, 23.008], [9.691, 6.564, 24.111], [1.59, 4.766, 20.874], [5.735, 4.812, 24.484], [1.588, 6.567, 18.981], [4.438, 6.562, 24.114], [5.69, 3.062, 22.53], [8.053, 1.265, 18.971], [2.803, 7.378, 12.086], [5.669, 4.977, 16.174], [3.293, 8.313, 24.536], [4.32, 8.257, 20.622], [0.486, 1.314, 24.479], [9.55, 8.287, 20.55], [9.552, 4.768, 20.505], [9.41, 10.092, 18.89], [0.099, 3.08, 20.476], [2.965, 10.063, 22.724], [8.214, 10.064, 22.728], [5.734, 8.313, 24.489], [10.099, 6.41, 16.563], [0.968, 8.152, 16.343], [10.416, 10.195, 16.953], [5.774, 8.998, 16.454], [7.978, 4.79, 18.828], [0.596, 4.502, 16.867], [6.522, 0.817, 14.53], [2.423, 8.496, 15.932], [1.456, 3.082, 18.863], [3.222, 8.404, 17.243], [3.185, 7.531, 15.016], [6.796, 2.899, 18.851], [6.944, 6.659, 14.971], [7.159, 4.318, 14.159], [2.337, 9.861, 15.269], [6.75, 4.866, 12.054], [6.676, 6.785, 18.652], [3.226, 9.129, 13.198], [1.483, 10.074, 18.82], [6.854, 10.056, 18.907], [6.996, 5.098, 15.448], [5.077, 7.091, 16.74]]}, "structure_after_r2SCAN": {"cell_angstrom": [10.5, 10.5, 30.0], "elements": "O O O Si O Si Si Si Si O O O Si O O Si O O Si O Si O O Si O Si O Si O Si O O O O O Si O O Si O Si O O O O O O Si O O O O O O O Si O Si Si Si Si O Si O O O O O Si O O O O Hf O Hf Hf O O O O O O O O O Hf Hf O O O Hf O Hf O O O O Hf O Hf O O O Hf O Hf Hf O O O O Hf Hf Hf O Hf Hf O Hf O O O Hf Hf Hf O O O Hf O Hf O O O O O O O O Hf O O O Tb O Tb O Tb O O P O O O O O O O Tb O Tb O O P Tb", "tags": "1010011110010111110000110000100011111101010100100001000111101011010101002212212212222111212111222221221121112122122111121111221212211121211112221111111111111111111111", "positions_angstrom": [[3.246, 5.609, 10.057], [8.64, 5.703, 7.74], [2.196, 9.791, 9.397], [5.654, 4.928, 6.93], [6.681, 10.021, 9.039], [5.356, 0.338, 8.78], [3.84, 6.736, 11.099], [0.266, 3.049, 17.599], [2.509, 4.204, 9.84], [6.353, 4.644, 8.376], [8.553, 8.902, 7.622], [10.003, 1.059, 11.978], [1.719, 0.686, 8.721], [7.399, 0.456, 12.053], [10.147, 6.624, 11.052], [8.828, -0.019, 11.552], [4.731, 0.942, 10.124], [9.387, 9.01, 12.036], [2.967, 1.622, 6.152], [2.766, 3.223, 5.841], [8.082, 9.222, 9.119], [2.188, 3.916, 8.21], [8.06, 7.875, 10.033], [1.01, 0.964, 11.48], [8.873, 7.211, 5.593], [7.969, 4.474, 8.587], [9.904, 9.843, 5.581], [2.728, 4.519, 6.794], [0.991, 4.29, 10.522], [0.227, 0.651, 6.122], [0.451, 7.987, 6.962], [4.494, 1.259, 5.658], [5.095, 1.813, 12.509], [9.001, 10.31, 9.929], [8.874, 4.7, 9.95], [3.416, 8.759, 8.973], [1.202, 1.542, 10.008], [8.541, 8.524, 17.031], [8.563, 2.838, 6.199], [6.083, 3.321, 10.71], [8.208, 5.837, 6.169], [5.174, 9.693, 12.898], [2.876, 1.287, 7.746], [2.101, 0.319, 12.328], [8.455, 3.114, 7.812], [5.592, 3.574, 6.065], [0.592, 1.687, 16.865], [9.53, 8.482, 6.408], [0.432, 0.506, 7.737], [6.58, 5.996, 6.122], [1.726, 0.815, 5.459], [5.143, 6.104, 11.796], [4.114, 5.325, 7.056], [0.811, 6.047, 8.748], [7.326, 1.817, 5.783], [8.912, 7.6, 11.401], [7.946, 8.927, 14.342], [4.847, 2.336, 10.977], [8.11, 7.363, 14.143], [1.43, 6.865, 7.496], [6.026, 0.537, 13.044], [1.761, 5.754, 6.345], [10.452, 5.428, 10.002], [3.393, 3.072, 10.627], [8.563, 4.352, 5.513], [4.243, 8.048, 10.146], [5.712, 1.647, 7.897], [4.404, 9.704, 8.103], [5.797, 2.002, 6.326], [7.922, 6.897, 12.504], [2.737, 7.598, 8.127], [9.898, 2.016, 5.818], [8.096, 3.045, 22.812], [9.57, 10.044, 24.197], [3.879, 10.117, 19.1], [9.571, 3.044, 24.197], [1.732, 8.294, 23.094], [6.727, 8.256, 20.911], [0.365, 4.792, 24.564], [2.845, 6.544, 22.809], [4.171, 4.832, 20.78], [5.566, 6.546, 22.615], [8.424, 1.296, 24.625], [3.173, 4.794, 24.623], [8.094, 6.547, 22.813], [9.391, 1.367, 20.624], [5.366, 3.033, 20.481], [2.729, 8.316, 19.348], [0.365, 8.295, 24.567], [9.454, 6.669, 14.567], [5.565, 10.044, 22.616], [5.387, 10.043, 20.508], [3.822, 3.049, 18.997], [-0.001, 6.519, 20.465], [0.319, 3.044, 22.609], [5.613, 1.294, 24.572], [2.847, 3.044, 22.808], [8.425, 8.296, 24.626], [4.319, 3.043, 24.199], [4.188, 1.336, 20.835], [6.982, 1.296, 23.101], [3.172, 1.295, 24.622], [3.955, 6.459, 18.835], [1.448, 8.369, 20.952], [6.984, 4.795, 23.099], [9.381, 2.95, 18.545], [5.406, 6.562, 20.46], [0.062, 10.04, 20.529], [0.316, 10.043, 22.61], [6.666, 4.837, 20.844], [0.317, 6.545, 22.61], [8.426, 4.797, 24.624], [8.03, 8.312, 19.055], [6.98, 8.296, 23.102], [1.734, 4.793, 23.094], [1.466, 1.299, 20.932], [2.763, 4.822, 19.406], [2.804, 1.285, 19.405], [8.005, 5.013, 16.509], [4.316, 10.044, 24.2], [9.238, 6.58, 18.782], [6.7, 1.262, 20.933], [8.236, 0.785, 17.029], [7.173, 9.96, 15.896], [1.733, 1.295, 23.093], [9.57, 6.545, 24.196], [1.469, 4.739, 20.96], [5.614, 4.794, 24.569], [1.46, 6.545, 19.063], [4.317, 6.543, 24.199], [5.568, 3.044, 22.615], [7.935, 1.234, 19.042], [2.77, 7.339, 12.11], [5.531, 4.972, 16.195], [3.172, 8.294, 24.621], [4.202, 8.235, 20.708], [0.364, 1.295, 24.564], [9.43, 8.264, 20.649], [9.43, 4.742, 20.575], [9.286, 10.053, 18.976], [-0.022, 3.055, 20.564], [2.844, 10.045, 22.809], [8.093, 10.045, 22.812], [5.612, 8.294, 24.574], [9.963, 6.404, 16.627], [0.855, 8.124, 16.362], [10.328, 10.174, 17.036], [5.646, 9.002, 16.464], [7.86, 4.765, 18.895], [0.422, 4.471, 16.92], [6.515, 0.8, 14.546], [2.313, 8.468, 15.981], [1.332, 3.083, 18.937], [3.076, 8.405, 17.313], [3.101, 7.495, 15.094], [6.671, 2.862, 18.939], [6.819, 6.618, 14.938], [7.042, 4.246, 14.229], [2.236, 9.821, 15.296], [6.708, 4.817, 12.112], [6.546, 6.774, 18.715], [3.205, 9.083, 13.26], [1.357, 10.055, 18.9], [6.726, 10.03, 18.988], [6.86, 5.083, 15.481], [4.952, 7.082, 16.821]]}, "notes_on_the_results": {"known_limit": "Where our DFT code holds a lanthanide's 4f shell in the core, it uses pslibrary's PAW files with an added f projector. That projector was set by agreement with VASP, so a repeat in VASP isn't wholly independent. "}, "run_times": ["melt and quench of 2 cells with the learned potential PET-MAD, 64 runs (166 atoms): 2,420 to 5,360 s each on 4 vCPUs (AMD EPYC, Intel Xeon).", "r²SCAN relaxation in our DFT code, 128 runs (166 atoms): 146 to 1,028 s each on 16 vCPUs (AMD EPYC, Intel Xeon).", "HSE06 single point in our DFT code, 4 runs (166 atoms): 544 to 955 s each on 16 vCPUs (AMD EPYC, Intel Xeon)."]}